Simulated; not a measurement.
{"formula": "TiNb(PO4)3", "space_group": "R3c", "property": "band gap under pressure", "method": {"name": "r²SCAN, from cells of slightly less and more volume with the shape and atoms relaxed, at 0 K", "program": "dft", "known_error": "In our tests of r²SCAN on nine mostly stiff crystals without moments, the gap's dE/d ln V was on average 1.0 eV from the measured one and its dE/dP 7 meV per GPa, though a soft crystal's error per GPa can be many times that."}, "notes": ["The remaining notes are on the crystal's structure and ground state.", "In a wide-gap oxide of Ti, V, Nb, Ta, Mo or W, the gap in r²SCAN is typically 0 to 15% below the measured edge of absorption, by our tests."], "caution": "Some of these results are doubtful; see the notes after them.", "structure": {"cell": {"a": 8.625, "c": 22.028}, "sites": [["Ti", "6a", 0, 0, 0.0001], ["Nb", "6a", 0, 0, 0.2186], ["P", "18b", 0.0078, 0.2852, 0.1079], ["O", "18b", 0.0283, 0.2015, 0.7666], ["O", "18b", 0.0336, 0.1981, 0.0522], ["O", "18b", 0.1647, 0.4705, 0.8313], ["O", "18b", 0.1697, 0.4694, 0.1175]], "relaxed_in": "r²SCAN", "starting_structure": "a calculated one from the Materials Project"}, "values": {"gap_slope_with_pressure_meV_per_GPa": 23.8, "gap_slope_with_log_volume_eV": -1.81, "least_direct_gap_slope_with_log_volume_eV": null, "hydrostatic_bulk_modulus_GPa": 75.8}, "ground_state": {"method": "r²SCAN", "program": "dft", "energy_above_hull_meV_per_atom": 0, "band_gap_eV": 3.35, "magnetic_order": "none"}, "notes_on_the_results": {"notes": ["With 2% less and more volume (steps of 0.02 in ln V), and the shape and atoms relaxed, the pressure changes by +1.22 and −1.81 GPa, which is a bulk modulus of 75.8 GPa. Each 1% of volume changes a by −0.04% and c by 1.07%.", "The r²SCAN gap changes by +35 meV when squeezed and by −38 meV when stretched, so dE/d ln V is −1.81 eV and dE/dP is 23.8 meV per GPa.", "The least direct gap changes by +34 meV when squeezed and by −43 meV when stretched. Those make no single slope. The squeezed side alone gives a dE/d ln V of −1.69 eV and the stretched side −2.16, and neither counts as a result."]}, "run_times": {"this_property": ["r²SCAN relaxation in a fixed cell, 5 runs (34 atoms, 108 k-points): from 35 s (5 steps) to 58 s (7 steps) on 16 vCPUs (AMD EPYC), summing to 3.7 min.", "r²SCAN single point with band energies, 3 runs (34 atoms, bands at 26 k-points): from 15 s (3×3×3 k-mesh) to 18 s (25 k-points) on 16 vCPUs (AMD EPYC), summing to 48 s.", "Together these used 72 vCPU-minutes."]}}